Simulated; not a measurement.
{"formula": "Sr6Al7O16F", "space_group": "I-42d", "property": "self-trapping of a carrier as a small polaron", "of": {"carrier": "electron"}, "method": {"name": "r²SCAN supercell at one k-point, searched from several distortions in PBEsol, with the carrier's self-interaction avoided by taking its energy from an orbital of the distorted, neutral cell and its forces from a run with a twentieth of it", "program": "VASP 6.6.1, with our DFT code for the permittivities", "known_error": "In 34 cases in oxides and halides, of which only three were free holes, it agreed with measurement on whether a carrier traps itself."}, "notes": ["A starting distortion around a single atom was calculated for Sr, and for no other element.", "Only a few of the crystal's bonds and sites were distorted, so a trap elsewhere isn't ruled out.", "The remaining notes are on the crystal's structure and ground state.", "The gap in r²SCAN is typically 20 to 30% too narrow, by our tests."], "values": {"trapping_energy_eV": 0.0}, "structure": {"cell": {"a": 12.376, "c": 12.187}, "sites": [["Sr", "8c", 0, 0, 0.2993], ["Sr", "8d", 0.1057, 0.25, 0.125], ["Sr", "8d", 0.6403, 0.25, 0.125], ["Al", "4a", 0, 0, 0], ["Al", "8d", 0.3731, 0.25, 0.125], ["Al", "16e", 0.0163, 0.7301, 0.392], ["O", "16e", 0.0378, 0.2021, 0.7262], ["O", "16e", 0.048, 0.6021, 0.3373], ["O", "16e", 0.0669, 0.1907, 0.3119], ["O", "16e", 0.1474, 0.7153, 0.8309], ["F", "4b", 0, 0, 0.5]], "relaxed_in": "r²SCAN", "starting_structure": "a guess, made by putting other elements into another crystal's structure, and relaxing or resizing it with learned potentials"}, "ground_state": {"method": "r²SCAN", "program": "our DFT code", "energy_above_hull_meV_per_atom": 1, "magnetic_order": "none"}, "notes_on_the_results": {"notes": ["The supercell has 60 atoms, and its images lie 10.7 Å apart. In that cell, at one mean-value k-point, away from Γ, VASP relaxed four starting distortions with PBEsol, in which none bound the electron, and then the likeliest of them with r²SCAN. In r²SCAN, at that k-point, the undistorted cell's lowest empty orbital is 58% on O and 37% on Sr, counting only what lies within spheres about the atoms, which would miss much of it if it is s-like.", "No self-trapped electron was found. From the likeliest starting structure it spread too far to count as localised in both functionals, even when the forces that it exerts on the atoms were artificially increased. So the trapping energy is given as 0. A large polaron, wider than the cell, isn't ruled out."]}, "run_times": {"this_property": ["Our DFT code, r²SCAN single point (60 atoms, 16 k-points): 46 s on 4 vCPUs (Intel Xeon).", "Our DFT code, r²SCAN DFPT Γ-point phonons, permittivity and Born charges with their ground state (60 atoms, 16 k-points, further k-points of its own for the field's response): 4.0 min on 16 vCPUs (Intel Xeon)."]}}